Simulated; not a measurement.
{"formula": "Fr2TlYBr6", "space_group": "Fm-3m", "property": "refractive index and optical absorption", "method": {"name": "r²SCAN+rVV10 by independent particles, moved to HSE06's gap, without excitons, local fields, phonons or spin–orbit coupling", "program": "dft", "known_error": "In our tests on 54 crystals with direct gaps over 1.2 eV, it missed the refractive index measured below the gap by 3% on average, while Abbe numbers were about a quarter too high, and absorption near the edge was often only half the measured."}, "notes": ["If p, d or f levels of Tl form a band edge, spin–orbit coupling mixes them, which can brighten a weak or forbidden transition, though not one that parity forbids.", "The onsets share the error of HSE06's gap. In our tests on ten halides of Tl or Pb, HSE06 without spin–orbit coupling missed the measured gap by 0.3 eV on average, either way.", "In our tests on five halides of Tl or Pb, HSE06's gap with the coupling was 0.4 to 1.0 eV narrower than the measured one.", "The remaining notes are on the crystal's structure and ground state.", "Nearly all the compounds of Fr from which the hull is built are copies of like elements' compounds, so a missing competing phase is likelier than usual.", "The gap of a halide in r²SCAN+rVV10 is typically 25 to 35% too narrow, by our tests.", "With spin–orbit coupling a gap in r²SCAN+rVV10 is usually too narrow, so it needn't be nearer the real one than the gap without."], "caution": "Some of these results are doubtful; see the notes after them.", "values": {"refractive_index_at_long_wavelengths": 1.83, "electronic_permittivity": 3.35, "refractive_index_at_589_nm": 1.88, "abbe_number": 24, "onset_of_direct_absorption_at_1_per_μm_eV": 4.59, "onset_above_band_gap_eV": 0.17, "onset_of_direct_absorption_at_10_per_μm_eV": 5.38, "direct_absorption_at_589_nm_per_μm": 0, "efficiency_of_an_ideal_solar_cell_0.5_μm_thick_by_direct_absorption_percent": 0.0}, "structure": {"cell": {"a": 11.778}, "sites": [["Fr", "8c", 0.25, 0.25, 0.25], ["Tl", "4a", 0, 0, 0], ["Y", "4b", 0.5, 0.5, 0.5], ["Br", "24e", 0.265, 0, 0]], "relaxed_in": "r²SCAN+rVV10", "starting_structure": "a guess, made by putting other elements into another crystal's structure, with its cell estimated from like compounds, by learned potentials and a fit to DFT's volumes"}, "ground_state": {"method": "r²SCAN+rVV10", "program": "dft", "energy_above_hull_meV_per_atom": 27, "magnetic_order": "none"}, "notes_on_the_results": {"notes": ["Every transition is moved up by 0.52 eV, which makes the least direct gap 4.42 eV, as in HSE06. That is also its band gap.", "The transition across r²SCAN+rVV10's least direct gap, at L, is weak: its Kane energy 2|p|²/m is 0.34 eV, as a mean over polarisations. The first transition at that point whose mean Kane energy is 1 eV or more lies 0.30 eV higher.", "Up to 11 eV, the mean ε₂, smoothed by 0.1 eV, has peaks of 0.45 at 4.9 eV, 6.1 at 6.0 eV, 3.4 at 7.5 eV and 3.8 at 8.2 eV.", "Spin–orbit coupling, which is left out, narrows the least direct gap by 0.25 eV, and may move the onsets by as much."]}, "run_times": {"this_property": ["HSE06 single point with band energies (10 atoms, 16 k-points, bands at 2 k-points): 21 s on 16 vCPUs (Intel Xeon).", "r²SCAN+rVV10 single point with independent-particle optics, 2 runs (10 atoms, 4×4×4 k-mesh): 20 s (1 k-point for the optics, 37 empty bands) and 3.3 min (74 empty bands, k·p interpolation between the k-points) on 4 vCPUs.", "Together these used 20 vCPU-minutes."]}}